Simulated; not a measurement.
{"formula": "LiBaBO3", "space_group": "P2_1/c", "property": "effective masses", "method": {"name": "r²SCAN without spin–orbit coupling or phonons, as the bare bands' conductivity masses, averaged over each edge's carriers at 300 K", "program": "The DFT code and BoltzTraP2 26.3.1", "known_error": "We have no test on bands as narrow as its holes', whose masses depend strongly on the functional, and whose real carriers often hop as small polarons, while in our tests the electrons' masses of 12 semiconductors were 8% off HSE06's."}, "notes": ["A carrier's mass is the harmonic mean over directions.", "The distance to the next band is the least at one k-point, among the states within 0.1 eV of the edge.", "Coordinates of k are in the reciprocal axes of the conventional cell.", "The remaining notes are on the crystal's structure and ground state.", "The gap in r²SCAN is typically 20 to 30% too narrow, by our tests."], "structure": {"cell": {"a": 6.479, "b": 7.114, "c": 7.414, "beta": 117.75}, "sites": [["Li", "4e", 0.0957, 0.071, 0.1974], ["Ba", "4e", 0.3239, 0.6394, 0.1644], ["B", "4e", 0.2104, 0.1635, 0.9172], ["O", "4e", 0.0136, 0.1624, 0.7277], ["O", "4e", 0.2566, 0.0054, 0.0381], ["O", "4e", 0.354, 0.1818, 0.4758]], "relaxed_in": "r²SCAN", "starting_structure": "a measured one from the Crystallography Open Database"}, "values": {"electron_mass_mₑ": 0.91, "electron_masses_by_direction_mₑ": {"at 4° from the normal to the ab plane": 0.63, "at 4° from a": 1.0, "along b": 1.3}, "electron_density_of_states_mass_mₑ": 0.92, "effective_density_of_conduction_states_at_300_K_per_cm3": 2.2e+19, "conduction_bottom_at": "zone-boundary point k = (0.5, 0, 0)", "distance_to_the_next_conduction_band_eV": 0.55, "hole_mass_mₑ": 3.2, "hole_masses_by_direction_mₑ": {"along b": 2.0, "at 13° from the normal to the ab plane": 2.5, "at 13° from a": 24}, "hole_density_of_states_mass_mₑ": 5.4, "effective_density_of_valence_states_at_300_K_per_cm3": 3.1e+20, "valence_top_at": "zone-boundary point k = (0.5, 0, 0)", "distance_to_the_next_valence_band_eV": 0.0}, "ground_state": {"method": "r²SCAN", "program": "dft", "energy_above_hull_meV_per_atom": 0, "magnetic_order": "none"}, "run_times": {"this_property": ["r²SCAN single point with band energies, 5 runs (24 atoms, 36 k-points): from 9 s (bands at 62 k-points) to 23 s (bands at 320 k-points) on 16 vCPUs (AMD EPYC), summing to 88 s.", "BoltzTraP2, band interpolation and Boltzmann transport (24 atoms, 6 bands, 570 irreducible k-points): 8 s on 4 vCPUs (AMD EPYC).", "Together these used 24 vCPU-minutes."]}}